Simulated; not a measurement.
{"formula": "Cu2HgSiTe4", "space_group": "I-42m", "property": "point defect", "of": {"defect": "F on Te's site"}, "method": {"name": "r²SCAN+rVV10 supercell at one k-point, searched from several starting structures in PBEsol, corrected for its size, and set against HSE06's band edges, with the energies of the states that are stable or nearly so from a larger supercell of 128 atoms", "program": "VASP 6.6.1, with our DFT code for the band edges and the permittivity, and pydefect 0.10.1 for the correction", "known_error": "Twenty donors' levels were 0.15 eV from measured ones on average, but the seven deeper than 0.1 eV were 0.4 off and the worst 1.4; formation energies were 0.5 eV off for Schottky and Frenkel pairs, nearly all in halides, and a like calculation of neutral oxygen vacancies was 0.8 eV off; those tests had no larger supercell."}, "notes": ["F₂ is taken as no richer than at 1000 K and 1 bar, and all else is at 0 K.", "Only the nearest neighbours are listed, so longer bonds may be left out.", "The remaining notes are on the crystal's structure and ground state.", "The ground state's two gaps alone don't show whether spin–orbit coupling has inverted the bands.", "r²SCAN+rVV10 puts Cu's and Ag's filled d levels too high, so such a compound's gap is typically 0.6 to 1.1 eV too narrow, and can close.", "With spin–orbit coupling a gap in r²SCAN+rVV10 is usually too narrow, unless the bands are inverted, so it needn't be nearer the real one than the gap without."], "caution": "Some of these results are doubtful; see the notes after them.", "structure": {"cell": {"a": 6.116, "c": 11.78}, "sites": [["Cu", "4d", 0, 0.5, 0.25], ["Hg", "2a", 0, 0, 0], ["Si", "2b", 0, 0, 0.5], ["Te", "8i", 0.2295, 0.2295, 0.3646]], "relaxed_in": "r²SCAN+rVV10", "starting_structure": "a calculated one from the Materials Project"}, "values": {"host_band_gap_eV": 0.84, "stable_charges": [1, -1], "transition_levels": [{"charges": "+1/-1", "above_valence_band_eV": 0.69, "below_conduction_band_eV": 0.15}], "formation_energy_with_fermi_level_at_valence_band_top_eV": {"+1": 1.34, "-1": 2.73}, "formation_energy_with_fermi_level_in_mid_gap_eV": 1.77, "growth_for_these_energies": {"favours_the_defect": "most", "chemical_potentials_from_elements_at_0_K_eV": {"F": -4.22, "Te": -0.14}, "in_equilibrium_with": ["solid Cu₄Si from our own calculations", "solid HgTe from the Materials Project", "solid Cu₃SiTe₄ from Alexandria", "solid SiF₄ from the Materials Project"]}}, "ground_state": {"method": "r²SCAN+rVV10", "program": "our DFT code", "energy_above_hull_meV_per_atom": 0, "magnetic_order": "none"}, "notes_on_the_results": {"notes": ["Charges from +1 to −1 were calculated, in a supercell of 48 atoms whose images lie 11.3 Å apart. There, at one mean-value k-point, away from Γ, VASP relaxed 14 defect structures with PBEsol, and then, with r²SCAN+rVV10, the best at each charge that the defect held. A relaxation stops, often at its first step in the second functional, once it is predicted to gain under 4 meV more in the first or 8 meV in the second, and that gain is counted. One that runs out of steps may have up to 50 meV left. The size correction (after Kumagai and Oba) uses a static permittivity of 13.5 to 16.0 by axis, from our DFT code's perturbation theory with r²SCAN. That functional gives this crystal a direct gap of only 0.36 eV, so the permittivity is a rough one, from a coarse k-mesh that avoids the points of high symmetry.", "Aligned by the mean electrostatic potential, HSE06's valence-band top lies 0.41 eV below r²SCAN+rVV10's, and its conduction-band bottom 0.14 eV above r²SCAN+rVV10's, whose gap is 0.30 eV with the supercell's settings. These values leave out spin–orbit coupling, which narrows the ground state's gap by 0.16 eV. Unless it is said below, a deep level stays put while those edges move, so its depth changes by that edge's shift.", "With r²SCAN+rVV10, VASP also relaxed the states that are stable or nearly so in a larger supercell, of 128 atoms whose images lie 17.0 Å apart, and corrected them likewise. That changed their energies by −0.03 eV at +1, +0.02 eV at 0 and −0.03 eV at −1. The results include those changes, while the structures and any other state's energy are the first cell's. Counting from the valence-band top, the first cell alone gave (+1/−1) at 0.69 eV.", "The level (+1/−1) takes more than one electron at once (negative U), and there the charge 0 lies 0.14 eV higher by a hydrogen-like estimate.", "At a charge of +1, it has 1 Si at 1.62 Å, where Te had 1 Si at 2.55 Å, 2 Cu at 2.56 Å and 1 Hg at 2.83 Å (of which 2 Cu are now 3.73 to 3.76 Å away and 1 Hg is now 3.62 Å away), and lies 1.0 Å off the site. At a charge of −1, it has 1 Si at 1.67 Å, 1 Cu at 2.64 Å and 1 Hg at 2.99 Å, where Te had 1 Si at 2.55 Å, 2 Cu at 2.56 Å and 1 Hg at 2.83 Å (of which 1 Cu is now 4.31 Å away), and lies 1.6 Å off the site, and one Hg atom has moved 1.7 Å off its site."]}, "run_times": {"this_property": ["Our DFT code, r²SCAN single point, 2 runs (8 atoms): 7 s (75 k-points) and 16 s (200 k-points) on 4 vCPUs (AMD EPYC).", "Our DFT code, r²SCAN single point with band energies, 4 runs (8 atoms, 5×5×5 k-mesh): from 11 s (bands at 3 k-points) to 19 s (bands at 70 k-points) on 4 vCPUs (AMD EPYC), summing to 55 s.", "Our DFT code, HSE06 single point with band energies (8 atoms, 75 k-points, bands at 2 k-points): 59 s on 16 vCPUs (AMD EPYC).", "Our DFT code, HSE06 single point (8 atoms, 75 k-points): 40 s on 16 vCPUs (AMD EPYC).", "Our DFT code, r²SCAN DFPT permittivity and Born charges with their ground state (8 atoms, 75 k-points): 3.9 min on 16 vCPUs (AMD EPYC).", "Our DFT code, r²SCAN DFPT Γ-point phonons with their ground state (8 atoms, 75 k-points): 12 min on 16 vCPUs (AMD EPYC).", "pydefect, finite-size charge corrections, 14 runs: 2 to 3 s each on 4 vCPUs (AMD EPYC), summing to 38 s.", "Its runs, timed or not, include those on the perfect crystal, and any on an element, but not those behind its hull of competing phases."]}}